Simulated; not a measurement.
{"formula": "ZrTi2Cu", "space_group": "Immm", "property": "relaxed structure and formation energy", "method": {"name": "r²SCAN", "program": "dft", "known_error": "On alloys and other crystals with few anions or none in our tests, it missed measured formation enthalpies by 0.05 eV per atom and volumes by 1.5% on average. Its competing phases and elements may have used any of our builds. Put on one zero, their energies agreed within 0.13 meV per atom in nine of ten, but about one magnetic run in fifty ended in another state."}, "notes": ["A learned potential took the relaxation's first steps, and DFT finished it. No distortion of lower symmetry was looked for, except any that an order of spins or orbitals brings, so the crystal may be unstable against one.", "The hull is built from a list of measured and predicted phases of these elements, in the same method. Most of those were relaxed by a learned potential and then loosely by DFT, which in a few left the potential's cell as it was.", "In our tests the cohesive energies of 22 transition metals missed by 0.4 eV per atom on average, and a compound carries its elements' errors in proportion.", "The states at the Fermi level are averaged over about 0.1 eV.", "The formation energy is relative to ω-Zr (lower in r²SCAN than its usual form), ω-Ti (lower in r²SCAN than its usual form) and fcc Cu.", "Our list of phases has no other structure of this formula, so none was compared.", "r²SCAN can give a metal moments that are too large, or that the real one lacks, and can choose the wrong order."], "structure": {"cell": {"a": 3.206, "b": 4.524, "c": 9.621}, "sites": [["Zr", "2a", 0, 0, 0], ["Ti", "4j", 0.5, 0, 0.2721], ["Cu", "2c", 0.5, 0.5, 0]], "relaxed_in": "r²SCAN", "before_relaxation": {"source": "a calculated one from the Alexandria database", "space_group": "Immm", "cell": {"a": 3.067, "b": 4.72, "c": 9.66}, "sites": [["Zr", "2a", 0, 0, 0], ["Ti", "4j", 0.5, 0, 0.274], ["Cu", "2c", 0.5, 0.5, 0]]}}, "values": {"formation_energy_eV_per_atom": 0.005, "energy_above_hull_meV_per_atom": 97, "cohesive_energy_eV_per_atom": 4.73, "band_gap_eV": 0.0, "states_at_fermi_level_per_eV_per_atom": 0.92, "unenhanced_sommerfeld_coefficient_mJ_per_K2_per_mol_of_atoms": 2.17, "density_g_per_cm3": 5.96, "volume_Å3_per_atom": 17.44, "magnetic_order": "ferromagnetic", "kind_of_order_is_decided_in_this_method": null, "net_moment_μB_per_formula_unit": 1.74, "dimensions_of_bonding": 3, "is_polar": false, "nearest_neighbours_Å": {"Ti–Cu": 2.72, "Zr–Cu": 2.77}, "neighbours": {"Zr": "4 Cu at 2.77 Å, 8 Ti (4 at 3.07 and 4 at 3.15 Å) and 2 Zr at 3.21 Å", "Ti": "2 Cu at 2.72 Å, 6 Ti (4 at 2.80 and 2 at 3.21 Å) and 4 Zr (2 at 3.07 and 2 at 3.15 Å)", "Cu": "4 Ti at 2.72 Å and 4 Zr at 2.77 Å"}, "shortest_distances_of_other_pairs_Å": {"Cu–Cu": 3.21}, "lowest_mixture_of_other_formulas": [{"formula": "Ti2Cu", "space_group": "I4/mmm", "share_of_atoms": 0.375, "formation_energy_eV_per_atom": -0.117, "structure_is_from": "the Materials Project"}, {"formula": "Zr2Cu", "space_group": "I4/mmm", "share_of_atoms": 0.375, "formation_energy_eV_per_atom": -0.128, "structure_is_from": "the Materials Project"}, {"formula": "Ti", "share_of_atoms": 0.25}], "energy_above_that_mixture_meV_per_atom": 97}, "notes_on_the_results": {"notes": ["Another kind of magnetic order may lie about as low."]}, "run_times": {"relaxation_and_ground_state": ["The learned potential PET-MAD, first guess at the structure, which DFT may not use (4 atoms): 8 s on 4 vCPUs (AMD EPYC).", "r²SCAN single point, 11 runs: from 7 s (4 atoms, 480 k-points, light settings) to 43 s (8 atoms, 240 k-points, spin-polarised, light settings) on 4 vCPUs (Intel Xeon), summing to 4.2 min.", "r²SCAN single point (8 atoms, 1,728 k-points, spin-polarised): 72 s on 16 vCPUs (Intel Xeon).", "r²SCAN relaxation (4 atoms, 540 k-points, 6 steps): 20 s on 4 vCPUs (Intel Xeon).", "r²SCAN relaxation, 5 runs: from 10 s (4 atoms, 540 k-points, spin-polarised, 7 steps) to 50 s (4 atoms, 3,000 k-points, spin-polarised, 5 steps) on 16 vCPUs (Intel Xeon), summing to 2.6 min.", "r²SCAN relaxation, 13 runs: from 17 s (4 atoms, 540 k-points, 7 steps) to 6.8 min (16 atoms, 144 k-points, spin-polarised, 9 steps) on 4 vCPUs (Intel Xeon), summing to 22 min.", "r²SCAN relaxation (8 atoms, 1,728 k-points, spin-polarised, 5 steps): 1.9 min on 16 vCPUs (Intel Xeon).", "r²SCAN single point, 21 runs: from 6 s (4 atoms, 480 k-points, light settings) to 4.0 min (8 atoms, 1,728 k-points, spin-polarised) on 4 vCPUs (Intel Xeon), summing to 22 min.", "r²SCAN single point (16 atoms, 864 k-points, spin-polarised): 1.8 min on 16 vCPUs (Intel Xeon).", "r²SCAN single point, 6 runs (spin-polarised, light settings): from 71 s (8 atoms, 288 k-points) to 2.6 min (8 atoms, 240 k-points) on 4 vCPUs (Intel Xeon), summing to 10 min.", "r²SCAN single point with band energies (4 atoms, 3,456 k-points, bands at 478 k-points, spin-polarised): 84 s on 4 vCPUs (Intel Xeon).", "Together these used 6.0 vCPU-hours."]}}